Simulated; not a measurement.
{"formula": "Ni2RuPdAl4", "space_group": "R-3m", "property": "Bader charges", "method": {"name": "r²SCAN, with Bader's analysis of the density", "program": "our DFT code", "known_error": "In our tests on over 100 crystals, our DFT code's and VASP's mean charges of an element differed by 0.01 e in the median, and by about 0.3 e at most, in perchlorates, where our DFT code's match a calculation with all the electrons."}, "notes": ["Sites are numbered by element in the order of the structure's list, and are given only where an element's atoms differ by 0.05 e or more.", "A Bader charge is not an oxidation state: in a salt it's usually smaller, and in an alloy it also counts how the atoms share the space.", "Our own script averages the atoms' charges, and gives any maximum of the density on a bond between two like atoms of a non-metal or metalloid to those atoms.", "Electrons between the atoms, as in an electride, count as an atom's unless the density has a maximum there."], "values": {"mean_charges_e": {"Ni": -1.21, "Ru": -3.01, "Pd": -2.24, "Al": 1.92}, "charges_of_unlike_sites_e": {"Al1": 1.85, "Al2": 1.98}, "mean_basin_volumes_Å3": {"Ni": 15.9, "Ru": 24.9, "Pd": 22.6, "Al": 5.8}}, "structure": {"cell": {"a": 4.158, "c": 20.536}, "sites": [["Ni", "6c", 0, 0, 0.2523], ["Ru", "3a", 0, 0, 0], ["Pd", "3b", 0, 0, 0.5], ["Al", "6c", 0, 0, 0.1232], ["Al", "6c", 0, 0, 0.3738]], "relaxed_in": "r²SCAN", "starting_structure": "a calculated one from the Alexandria database"}, "ground_state": {"method": "r²SCAN", "program": "our DFT code", "energy_above_hull_meV_per_atom": 64, "magnetic_order": "none"}, "run_times": {"this_property": ["Our DFT code, r²SCAN single point with Bader charges (8 atoms, 864 k-points): 27 s on 4 vCPUs (AMD EPYC)."]}}